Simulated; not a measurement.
{"formula": "Tb3CuSnS7", "space_group": "P6_3", "property": "point defect", "of": {"defect": "Cu vacancy"}, "method": {"name": "r²SCAN supercell at one k-point, searched from several starting structures in PBEsol, corrected for its size, and set against HSE06's band edges", "program": "VASP 6.6.1, with our DFT code for the band edges and the permittivity, and pydefect 0.10.1 for the correction"}, "notes": ["Charges from +1 to −1 were calculated, in a supercell of 48 atoms whose images lie 9.8 Å apart. There, at one mean-value k-point, away from Γ, VASP relaxed nine defect structures with PBEsol, and then, with r²SCAN, the best at each charge that the defect held. A relaxation stops, often at its first step in the second functional, once it is predicted to gain under 4 meV more in the first or 8 meV in the second, and that gain is counted. One that runs out of steps may have up to 50 meV left. The size correction (after Kumagai and Oba) uses a static permittivity of 14.5 to 15.6 by axis.", "The remaining notes are on the crystal's structure and ground state.", "Tb is calculated as trivalent, with its 4f electrons held in the core, so their moment and levels are left out. Its PAW file is pslibrary's, regenerated with an added f projector that was set by agreement with VASP.", "r²SCAN puts Cu's and Ag's filled d levels too high, so such a compound's gap is typically 0.6 to 1.1 eV too narrow, and can close.", "The ground state's values with spin–orbit coupling are our DFT code's without it, plus the changes that VASP finds in r²SCAN, since our DFT code can't add it with our PAW files that hold 4f electrons in the core."], "caution": "Some of these results are doubtful; see the notes after them.", "values": {"host_band_gap_eV": 2.56, "stable_charges": [1, -1], "transition_levels": [{"charges": "+1/-1", "above_valence_band_eV": 0.41, "below_conduction_band_eV": 2.15}], "formation_energy_with_fermi_level_at_valence_band_top_eV": {"+1": 0.91, "-1": 1.74}, "formation_energy_with_fermi_level_in_mid_gap_eV": 0.46, "growth_for_these_energies": {"favours_the_defect": "most", "chemical_potentials_from_elements_at_0_K_eV": {"Cu": -0.34}, "in_equilibrium_with": ["solid SnS₂ from the Materials Project", "solid Sn₂S₃ from the Materials Project", "solid Cu₃SnS₄ from Alexandria"]}}, "structure": {"cell": {"a": 9.756, "c": 6.251}, "sites": [["Tb", "6c", 0.1522, 0.3601, 0], ["Cu", "2a", 0, 0, 0.1122], ["Sn", "2b", "1/3", "2/3", 0.4342], ["S", "2b", "1/3", "2/3", 0.815], ["S", "6c", 0.0829, 0.5615, 0.2555], ["S", "6c", 0.1152, 0.2604, 0.5802]], "relaxed_in": "r²SCAN", "starting_structure": "a calculated one from the Materials Project"}, "ground_state": {"method": "r²SCAN", "program": "our DFT code", "energy_above_hull_meV_per_atom": 1, "magnetic_order_without_4f_moments": "none"}, "notes_on_the_results": {"notes": ["Aligned by the mean electrostatic potential, HSE06's valence-band top lies 0.52 eV below r²SCAN's, and its conduction-band bottom 0.17 eV above r²SCAN's, whose gap is 1.88 eV with the supercell's settings. These values leave out spin–orbit coupling, which hardly changes the ground state's gap. The 4f electrons of Tb are held in the core, so any band edge, level or trapping that they would bring is left out. Unless it is said below, a deep level stays put while those edges move, so its depth changes by that edge's shift.", "The level (+1/−1) takes more than one electron at once (negative U), and there the charge 0 lies 0.24 eV higher with its hole self-trapped (and its self-interaction taken out).", "At a charge of −1, its 3 nearest S (at first 2.21 Å away) move by under 0.05 Å on average. At a charge of +1, one S atom nearby moves 1.0 Å towards the site, and then has 1 S at 2.11 Å, while one other S atom moves 0.8 Å towards the site.", "These energies put the crystal 1 meV per atom above its competing phases of other formulas, which is within the functional's error, so it is taken as level with them, which narrows the chemical potentials' range or fixes them.", "The following capture's numbers are only for information, and aren't settled, since one of its two states is never stable. At a charge of 0 the defect can capture an electron from the conduction-band bottom, which frees 2.39 eV. The atoms then move, by 4.3 amu^½ Å in mass-weighted distance, and give 0.49 eV to phonons, so the emission peaks at 1.90 eV. Of that relaxation, 0.15 eV is the correction for the cell's size, mostly for the ions' polarisation beyond it. The motion and its forces are only those within the cell. By the forces that set off that motion, the phonons' mean energy is 21 meV, and so the Huang–Rhys factor is 23. That makes the band 0.24 eV wide at half its height in the cold, and 0.38 eV at 300 K. The two states' parabolas cross 1.9 eV up, which is the classical barrier to capture without light. Any error in HSE06's gap passes into these energies. This capture is at the level (0/−1), 0.17 eV above the valence-band top and 2.39 eV below the conduction-band bottom. That isn't among the levels above, since the state at a charge of 0 misses being stable by 0.24 eV where it comes nearest. In that state the hole traps itself. 48% of its orbital is on one S, with 14% on another S nearby. The first S's 4 bonds to Tb, of 2.69 to 3.63 Å, lengthen by between 0.05 and 0.31 Å. The S moves 0.29 Å relative to those neighbours.", "With the Fermi level at the valence-band top, the formation energy is 1.57 eV at a charge of 0. By these runs that charge is never stable.", "With the Fermi level less than 0.82 eV below the conduction-band bottom its energy is below zero, so it would form until it had pushed the Fermi level back.", "Only the nearest neighbours are listed, so longer bonds may be left out. HSE06 often makes so wide a gap too narrow, by a few tenths of an eV or, in the widest, by over 2 eV, so levels may lie further from one edge or both than is given, and one just inside the true gap may be missed. The edges' error also passes into the formation energies of charged states, and of those with a shallow or localised carrier."], "on_the_method": {"known_error": "This sort of defect wasn't checked systematically, but donors' levels deeper than 0.1 eV were 0.4 eV from measured ones on average, and anion vacancies' 0.6 eV; formation energies were 0.5 eV off for Schottky and Frenkel pairs, nearly all in halides, and a like calculation of neutral oxygen vacancies was 0.8 eV off."}}, "run_times": {"this_property": ["Our DFT code, r²SCAN single point (24 atoms, 36 k-points): 23 s on 4 vCPUs (AMD EPYC).", "Our DFT code, HSE06 single point with band energies (24 atoms, 36 k-points, bands at 1 k-point): 4.8 min on 16 vCPUs (AMD EPYC).", "Our DFT code, r²SCAN single point with band energies (24 atoms, 45 k-points, bands at 4 k-points): 35 s on 4 vCPUs (AMD EPYC).", "Our DFT code, r²SCAN DFPT Γ-point phonons, permittivity and Born charges with their ground state (24 atoms, 45 k-points, 288-point k-mesh for the field's response in a reduced basis): 32 min on 16 vCPUs (AMD EPYC).", "pydefect, finite-size charge corrections, 15 runs: 2 to 3 s each on 4 vCPUs (Intel Xeon), summing to 37 s.", "Its runs, timed or not, include those on the perfect crystal, and any on an element, but not those behind its hull of competing phases."]}}